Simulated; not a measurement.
{"formula": "La5Al2", "space_group": "Ibam", "property": "Bader charges", "method": {"name": "r²SCAN, with Bader's analysis of the density", "program": "our DFT code", "known_error": "In our tests on over 100 crystals, our DFT code's and VASP's mean charges of an element differed by 0.01 e in the median, and by about 0.3 e at most, in perchlorates, where our DFT code's match a calculation with all the electrons."}, "notes": ["Sites are numbered by element in the order of the structure's list, and are given only where an element's atoms differ by 0.05 e or more.", "A Bader charge is not an oxidation state: in a salt it's usually smaller, and in an alloy it also counts how the atoms share the space.", "Our own script averages the atoms' charges, and gives any maximum of the density on a bond between two like atoms of a non-metal or metalloid to those atoms.", "Electrons between the atoms, as in an electride, count as an atom's unless the density has a maximum there."], "structure": {"cell": {"a": 8.248, "b": 15.369, "c": 6.947}, "sites": [["La", "4a", 0, 0, 0.25], ["La", "8g", 0, 0.2438, 0.25], ["La", "8j", 0.1599, 0.4189, 0], ["Al", "8j", 0.2374, 0.624, 0]], "relaxed_in": "r²SCAN", "starting_structure": "a calculated one from the Alexandria database"}, "values": {"mean_charges_e": {"La": 0.66, "Al": -1.66}, "charges_of_unlike_sites_e": {"La1": 0.55, "La2": 0.7, "La3": 0.68}, "mean_basin_volumes_Å3": {"La": 29.8, "Al": 35.5}}, "ground_state": {"method": "r²SCAN", "program": "our DFT code", "energy_above_hull_meV_per_atom": 42, "magnetic_order": "none"}, "run_times": {"this_property": ["Our DFT code, r²SCAN single point with Bader charges (14 atoms, 240 k-points): 19 s on 16 vCPUs (AMD EPYC)."]}}